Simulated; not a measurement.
{"formula": "Mn4AsP3", "space_group": "Pmm2", "property": "magnetic moments under pressure", "method": {"name": "r²SCAN, from cells of slightly less and more volume with the shape and atoms relaxed, at 0 K", "program": "dft", "known_error": "In our tests of r²SCAN on three strongly magnetic metals, the net moment's fall with pressure was within 12% of the measured one in two of them, but three times too small in YFe₂, and in 29 crystals whose d ln m/d ln V was 1 or more, another meta-GGA found no magnetic order in half, and typically differed by a factor of two in the rest."}, "notes": ["r²SCAN can give V, Cr or Mn moments that are too large, or that the real metal lacks, and may then make it far too soft. In one test, on ten metals in which a third or more of the atoms were of those elements and had at least 1 μB, three bulk moduli were 24 to 43% below the measured ones, and the rest within 18%.", "The remaining notes are on the crystal's structure and ground state.", "r²SCAN can give a metal moments that are too large, or that the real one lacks, and can choose the wrong order.", "r²SCAN's large moments on Mn made several metals' volumes over 5% too large in our tests."], "values": {"log_moment_slope_with_log_volume": 1.11, "hydrostatic_bulk_modulus_GPa": 68.2}, "structure": {"cell": {"a": 3.517, "b": 5.656, "c": 6.032}, "sites": [["Mn", "2g", 0, 0.2543, 0], ["Mn", "2h", 0.5, 0.2576, 0.4797], ["As", "1a", 0, 0, 0.6544], ["P", "1b", 0, 0.5, 0.3262], ["P", "1c", 0.5, 0, 0.1547], ["P", "1d", 0.5, 0.5, 0.8209]], "relaxed_in": "r²SCAN", "starting_structure": "a calculated one from the Materials Project"}, "ground_state": {"method": "r²SCAN", "program": "dft", "energy_above_hull_meV_per_atom": 28, "magnetic_order": "antiferromagnetic"}, "notes_on_the_results": {"notes": ["With 2% less and more volume (steps of 0.02 in ln V), and the shape and atoms relaxed, in the same magnetic order, the pressure changes by +1.35 and −1.38 GPa, which is a bulk modulus of 68.2 GPa. Each 1% of volume changes a by 0.38%, b by 0.29% and c by 0.33%.", "The integral of the spin density's size, which is 1.83 μB per atom, changes by −2.26% when squeezed and by +2.18% when stretched, so d ln m/d ln V is 1.11.", "The remaining notes are on the crystal's structure and ground state.", "The crystal's relaxation began in space group Pm with 8 atoms in the primitive cell, and ended within 0.03 Å of the higher symmetry of space group Pmm2.", "Another structure of this formula, one from the Materials Project in space group Pmm2 too but with its atoms arranged differently, lies 12 meV per atom below the crystal."]}, "run_times": {"this_property": ["r²SCAN relaxation in a fixed cell, 9 runs (16 atoms, 350 k-points, spin-polarised): from 54 s (1 step) to 3.0 min (6 steps) on 16 vCPUs (AMD EPYC), summing to 17 min."]}}